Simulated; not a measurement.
{"formula": "Ni2P2O7", "space_group": "C2/m", "property": "dielectric response", "method": {"name": "r²SCAN+U (U = 2.4 eV on Ni) finite displacements for the vibrations and the Born charges, by forces and Berry phases, and HSE06 perturbation theory for the electronic permittivity, at 0 K, in its magnetic order", "program": "dft", "known_error": "In our tests of this method on magnetic insulators in which HSE06 gave a value, most of them with a U, the electronic permittivity was typically 5% from the measured one (12 crystals, whose mean errors reached 10%), and the static one typically 7% (15, many measured at room temperature, whose mean errors reached 21%)."}, "notes": ["Perturbation theory here doesn't take r²SCAN with spin, so the electronic permittivity is HSE06's, on the same structure.", "The indices and the reflectance, at normal incidence, hold well below the gap and above the vibrations, and the polarisability is by Clausius and Mossotti's relation. A single permittivity is a mean over directions, and the single index and the reflectance follow from the mean electronic permittivity. The principal indices are listed lowest first, and the birefringence is their spread.", "Tensors have x along a and y in the plane of a and b, and a Born tensor is that of the atom at its site's listed position, with a row for each direction of the field. An element's sites are numbered in the structure's order.", "The listed frequencies are harmonic, at Γ and transverse, with each degenerate set given once. Stability away from Γ wasn't calculated.", "The remaining notes are on the crystal's structure and ground state.", "A real form can lie above another if it is made at high pressure or temperature. DFT can also misrank two forms, as r²SCAN puts rutile above anatase, and hcp Co above bcc.", "In our tests on oxides of divalent Mn or Ni, the gap in r²SCAN with a U was mostly too narrow, by up to 1.8 eV.", "r²SCAN+U can choose the wrong magnetic order, or give one to a crystal that really has none."], "structure": {"cell": {"a": 6.434, "b": 8.254, "c": 4.472, "beta": 102.87}, "sites": [["Ni", "4g", 0, 0.3135, 0], ["P", "4i", 0.2206, 0, 0.4079], ["O", "2c", 0, 0, 0.5], ["O", "4i", 0.3796, 0, 0.7171], ["O", "8j", 0.2298, 0.154, 0.2234]], "relaxed_in": "r²SCAN+U (U = 2.4 eV on Ni)", "starting_structure": "a calculated one from the Materials Project"}, "values": {"static_permittivity": 8.2, "electronic_permittivity": 3.1, "ionic_permittivity": 5.1, "refractive_index": 1.76, "principal_refractive_indices": [1.751, 1.756, 1.777], "birefringence": 0.026, "reflectance_below_the_gap": 0.076, "electronic_polarisability_Å3_per_formula_unit": 11.4, "static_permittivity_tensor": [[10.1, 0, -1.49], [0, 6.97, 0], [-1.49, 0, 7.5]], "electronic_permittivity_tensor": [[3.16, 0, 0.01], [0, 3.08, 0], [0.01, 0, 3.07]], "born_charges_e": [{"site": "Ni", "mean": 2.3, "tensor": [[2.4, 0, 0.07], [0, 2.35, 0], [0.1, 0, 2.14]]}, {"site": "P", "mean": 4.07, "tensor": [[4.35, 0, -0.11], [0, 3.74, 0], [-0.16, 0, 4.1]]}, {"site": "O1", "mean": -2.12, "tensor": [[-4.09, 0, 0.87], [0, -0.98, 0], [0.84, 0, -1.28]]}, {"site": "O2", "mean": -1.81, "tensor": [[-1.59, 0, -0.66], [0, -1.46, 0], [-0.59, 0, -2.39]]}, {"site": "O3", "mean": -1.75, "tensor": [[-1.56, -0.03, 0.13], [0.04, -2.07, 0.69], [0.12, 0.74, -1.61]]}], "infrared_active_frequencies_cm-1": [93, 128, 173, 229, 289, 333, 421, 489, 511, 526, 583, 942, 1060, 1060, 1166], "permittivity_that_each_adds": [0.45, 0.21, 1.58, 0.15, 0.66, 0.3, 0.15, 0.03, 0.36, 0.32, 0.11, 0.12, 0.25, 0.29, 0.12], "other_optical_frequencies_cm-1": [145, 186, 214, 224, 304, 370, 392, 407, 422, 528, 572, 729, 1044, 1083, 1101], "highest_polar_longitudinal_frequency_cm-1": 1261}, "ground_state": {"method": "r²SCAN+U", "program": "dft", "energy_above_hull_meV_per_atom": 10, "magnetic_order": "antiferromagnetic"}, "notes_on_the_results": {"notes": ["Of the 5.10 that the ions add to the mean permittivity, 1.58 comes from the vibration at 173 cm⁻¹ (kinetic energy 57% Ni, 31% O and 12% P), 0.66 from that at 289 cm⁻¹ (51% Ni and 39% O) and 0.45 from that at 93 cm⁻¹ (89% O). The polar vibrations' mean frequency, weighted by what each adds and taken over inverse squares, is 194 cm⁻¹.", "The lowest optical vibration's kinetic energy is 89% O, and the highest one's 92% O.", "The structure's symmetry forbids piezoelectricity.", "For comparison, the crystal was relaxed again and calculated wholly in PBEsol, with a U of 6.2 eV on Ni. Its volume there is 0.1% larger. That gives a mean electronic permittivity of 3.42 and a static one of 8.96, with the lowest vibration at 90 cm⁻¹. That relaxation, and any run in PBEsol with phonons or Berry phases, count in this record's times, but not in its values.", "The remaining notes are on the crystal's structure and ground state.", "The crystal lies 10 meV per atom above another structure of this formula, a measured one (COD 1007247) in space group P2_1/c."]}, "run_times": {"this_property": ["r²SCAN+U finite-difference Γ-point phonons with their ground state (22 atoms, 40 k-points, spin-polarised): 12 min on 16 vCPUs (AMD EPYC).", "r²SCAN+U single point with Berry-phase polarisation, 3 runs (22 atoms, 60 k-points, spin-polarised): 38 to 91 s each on 16 vCPUs (Intel Xeon), summing to 3.4 min.", "r²SCAN+U single point with Berry-phase polarisation, 17 runs (22 atoms, 60 k-points, spin-polarised): 2.2 to 6.6 min each on 4 vCPUs, summing to 69 min.", "HSE06 single point (22 atoms, 12 k-points, spin-polarised): 32 s on 16 vCPUs (Intel Xeon).", "HSE06 DFPT permittivity and Born charges with their ground state (22 atoms, 12 k-points, spin-polarised): 15 min on 16 vCPUs (Intel Xeon).", "PBEsol+U single point, 2 runs (22 atoms, spin-polarised): 9 s (40 k-points) and 22 s (180 k-points) on 4 vCPUs (AMD EPYC 9R45).", "PBEsol+U relaxation (22 atoms, 40 k-points, spin-polarised, 5 steps): 26 s on 4 vCPUs (Intel Xeon 6975P-C).", "PBEsol+U single point with band energies, 3 runs (22 atoms, 180 k-points, spin-polarised): from 53 s (bands at 54 k-points) to 82 s (bands at 102 k-points) on 4 vCPUs, summing to 3.4 min.", "PBEsol+U DFPT Γ-point phonons, permittivity and Born charges with their ground state (22 atoms, 40 k-points, 48-point k-mesh for the field's response in a reduced basis, spin-polarised): 2.1 min on one H100 GPU.", "Together these used 13 vCPU-hours and 2.1 min of an H100."]}}